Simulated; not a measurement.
{"formula": "Tb8CrTe13Cl", "space_group": "Cmc2_1", "property": "Bader charges", "method": {"name": "r²SCAN+rVV10, with Bader's analysis of the density", "program": "our DFT code", "known_error": "In our tests on ten compounds of lanthanides with 4f in the core, our DFT code's charge on the lanthanide was 0.03 to 0.08 e higher than VASP's, and no other element's differed by more."}, "notes": ["Sites are numbered by element in the order of the structure's list, and are given only where an element's atoms differ by 0.05 e or more.", "A Bader charge is not an oxidation state: in a salt it's usually smaller, and in an alloy it also counts how the atoms share the space.", "Our own script averages the atoms' charges, and gives any maximum of the density on a bond between two like atoms of a non-metal or metalloid to those atoms.", "Electrons between the atoms, as in an electride, count as an atom's unless the density has a maximum there.", "The values leave out spin–orbit coupling.", "The remaining notes are on the crystal's structure and ground state.", "Tb is calculated as trivalent, with its 4f electrons held in the core, so their moment and levels are left out. Its PAW file is pslibrary's, regenerated with an added f projector that was set by agreement with VASP.", "r²SCAN+rVV10 can give a metal moments that are too large, or that the real one lacks, and can choose the wrong order."], "caution": "The crystal's structure or ground state is in some doubt; see the notes after the results.", "values": {"mean_charges_e": {"Tb": 1.75, "Cr": 1.04, "Te": -1.1, "Cl": -0.81}, "charges_of_unlike_sites_e": {"Tb1": 1.76, "Tb2": 1.75, "Tb3": 1.76, "Tb4": 1.74, "Tb5": 1.74, "Tb6": 1.71, "Tb7": 1.74, "Tb8": 1.82, "Te1": -1.14, "Te2": -1.15, "Te3": -1.14, "Te4": -0.91, "Te5": -1.09, "Te6": -0.93, "Te7": -1.15, "Te8": -1.14, "Te9": -1.07, "Te10": -1.13, "Te11": -1.14, "Te12": -1.14, "Te13": -1.14}, "mean_basin_volumes_Å3": {"Tb": 17.9, "Cr": 12.1, "Te": 36.5, "Cl": 23.1}}, "structure": {"cell": {"a": 4.172, "b": 26.421, "c": 23.685}, "sites": [["Tb", "4a", 0, 0.0181, 0], ["Tb", "4a", 0, 0.0521, 0.3338], ["Tb", "4a", 0, 0.1073, 0.1621], ["Tb", "4a", 0, 0.1477, 0.4955], ["Tb", "4a", 0, 0.2753, 0.1827], ["Tb", "4a", 0, 0.3068, 0.5098], ["Tb", "4a", 0, 0.368, 0.3427], ["Tb", "4a", 0, 0.4407, 0.1749], ["Cr", "4a", 0, 0.2914, 0.8369], ["Te", "4a", 0, 0.0622, 0.7774], ["Te", "4a", 0, 0.1307, 0.941], ["Te", "4a", 0, 0.1435, 0.6364], ["Te", "4a", 0, 0.1731, 0.2727], ["Te", "4a", 0, 0.2024, 0.7799], ["Te", "4a", 0, 0.2435, 0.4017], ["Te", "4a", 0, 0.2747, 0.0431], ["Te", "4a", 0, 0.3043, 0.6422], ["Te", "4a", 0, 0.3776, 0.8974], ["Te", "4a", 0, 0.4142, 0.5629], ["Te", "4a", 0, 0.4343, 0.0376], ["Te", "4a", 0, 0.4497, 0.7364], ["Te", "4a", 0, 0.4814, 0.3992], ["Cl", "4a", 0, -0.0006, 0.1316]], "relaxed_in": "r²SCAN+rVV10", "starting_structure": "a measured one from the Crystallography Open Database"}, "ground_state": {"method": "r²SCAN+rVV10", "program": "our DFT code", "energy_above_hull_meV_per_atom": 0, "magnetic_order_without_4f_moments": "ferromagnetic", "kind_of_order_is_decided_in_this_method": false}, "notes_on_the_results": {"notes": ["The remaining notes are on the crystal's structure and ground state.", "The magnetic order is undecided, since the lowest states are too close to rank with confidence.", "The ground state's bands, in r²SCAN+rVV10, touch or overlap only slightly, and that functional can close a real gap.", "The ground state leaves out spin–orbit coupling, which would change its few states at the Fermi level."]}, "run_times": {"this_property": ["Our DFT code, r²SCAN+rVV10 single point with Bader charges (46 atoms, 96 k-points, spin-polarised): 27 min on 16 vCPUs (Intel Xeon)."]}}